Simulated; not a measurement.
{"formula": "CoCr3Te8", "space_group": "C2/m", "property": "altermagnetism and spin splitting", "method": {"name": "r²SCAN+rVV10", "program": "dft", "known_error": "Its classing of a given order agreed with a second analysis for all 137 antiferromagnets in our tests, so it is as sure as the calculated order and structure."}, "notes": ["In the calculated order, spins are parallel out to 3.84 Å, and opposed in all of the Cr2–Cr2 pairs at 5.92 Å and in none of the Cr1–Cr2 pairs at 6.65 Å. An element's sites are numbered as they come in the structure. The real crystal's pattern can be another.", "The values leave out spin–orbit coupling.", "The remaining notes are on the crystal's structure and ground state.", "r²SCAN+rVV10 can give a metal moments that are too large, or that the real one lacks, and can choose the wrong order."], "structure": {"cell": {"a": 13.297, "b": 7.678, "c": 8.915, "beta": 138.38}, "sites": [["Co", "2a", 0, 0, 0], ["Cr", "2b", 0, 0.5, 0], ["Cr", "4e", 0.25, 0.25, 0], ["Te", "4i", 0.0354, 0, 0.7513], ["Te", "4i", 0.4633, 0, 0.2583], ["Te", "8j", 0.2024, 0.2401, 0.2449]], "relaxed_in": "r²SCAN+rVV10", "starting_structure": "a calculated one, made by putting other elements into a structure from the Materials Project or the Crystallography Open Database and relaxing it with the learned potential PET-OMat"}, "values": {"is_altermagnet": false, "largest_spin_moment_within_a_sphere_μB": 3.01}, "ground_state": {"method": "r²SCAN+rVV10", "program": "dft", "energy_above_hull_meV_per_atom": 47, "magnetic_order": "antiferromagnetic"}, "notes_on_the_results": {"notes": ["It isn't an altermagnet, since a translation takes one spin's atoms to the other's, which makes the two spins' bands the same at every k-point. None of the orders that were searched is one."]}}